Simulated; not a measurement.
{"formula": "Ag2HgSnSe4", "space_group": "Pmn2_1", "property": "band gap", "method": {"name": "HSE06, without phonons or spin–orbit coupling, but for the values that name the coupling", "program": "dft", "known_error": "In our tests on 80 compounds of Cu or Ag, HSE06 missed the measured gap by 0.35 eV on average, and was usually too narrow."}, "notes": ["The change that spin–orbit coupling makes to the gap is from HSE06 made self-consistent with it.", "The remaining notes are on the crystal's structure and ground state.", "r²SCAN+rVV10 puts Cu's and Ag's filled d levels too high, so such a compound's gap is typically 0.6 to 1.1 eV too narrow, and can close."], "caution": "Some of these results are doubtful; see the notes after them.", "values": {"band_gap_eV": 0.43, "gap_type": "direct", "valence_top_at": "Γ", "conduction_bottom_at": "Γ", "least_direct_gap_eV": 0.43, "band_gap_with_spin_orbit_eV": 0.38, "least_direct_gap_with_spin_orbit_eV": 0.38}, "structure": {"cell": {"a": 8.386, "b": 7.45, "c": 7.073}, "sites": [["Ag", "4b", 0.2438, 0.1794, 0], ["Hg", "2a", 0, 0.3518, 0.4695], ["Sn", "2a", 0, 0.6678, 0.9791], ["Se", "2a", 0, 0.3489, 0.8529], ["Se", "2a", 0, 0.6828, 0.3408], ["Se", "4b", 0.2554, 0.1562, 0.3665]], "relaxed_in": "r²SCAN+rVV10", "starting_structure": "a measured one from the Crystallography Open Database"}, "ground_state": {"method": "r²SCAN+rVV10", "program": "dft", "energy_above_hull_meV_per_atom": 14, "band_gap_eV": 0.0, "band_gap_with_spin_orbit_eV": 0.0, "magnetic_order": "none"}, "notes_on_the_results": {"notes": ["In so narrow a gap the coupling may have inverted the bands, which this calculation doesn't check."]}, "run_times": {"this_property": ["HSE06 single point with band energies, 6 runs (16 atoms): from 31 s (8 k-points, bands at 2 k-points) to 1.7 min (36 k-points, bands at 4 k-points) on 16 vCPUs, summing to 6.1 min.", "HSE06 single point, 3 runs (16 atoms): from 43 s (8 k-points) to 3.2 min (3×3×3 k-mesh) on 16 vCPUs, summing to 6.4 min.", "HSE06+SOC single point with band energies, 3 runs (16 atoms, 3×3×3 k-mesh): from 11 min (bands at 1 k-point) to 30 min (bands at 7 k-points) on 8 vCPUs (AMD EPYC), summing to 68 min.", "Together these used 12 vCPU-hours."]}}